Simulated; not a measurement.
{"formula": "Pt2AuTe3", "space_group": "P-3m1", "property": "plasma frequency and Fermi velocity", "method": {"name": "r²SCAN", "program": "The DFT code and BoltzTraP2 26.3.1", "known_error": "In our tests on 28 metals, its plasma frequencies missed the measured ones by 13% in the median and were mostly too high, most of all in the magnets Fe and FeSn, at 1.7 and 2.6 times the measured."}, "notes": ["BoltzTraP2 interpolated the bands from 4395 irreducible k-points. The sums over the Fermi surface are at 300 K, without spin–orbit coupling. The plasma frequency is Drude's, unscreened. All electrons are taken to have one mean free path λ, which isn't calculated. Correlations that make electrons heavier are left out."], "values": {"plasma_frequency_eV": 2.91, "rms_fermi_velocity_1e5_m_per_s": 4.4, "resistivity_times_mean_free_path_1e-16_ohm_m2": 29.5, "lowest_plasma_frequency_eV": 2.56, "highest_plasma_frequency_eV": 3.08, "resistivity_times_mean_free_path_along_best_axis_1e-16_ohm_m2": 27.3, "resistivity_times_mean_free_path_along_worst_axis_1e-16_ohm_m2": 35.4}, "structure": {"cell": {"a": 7.928, "c": 5.223}, "sites": [["Pt", "1a", 0, 0, 0], ["Pt", "3e", 0.5, 0, 0], ["Au", "2d", "1/3", "2/3", 0.3259], ["Te", "6i", 0.1751, 0.8249, 0.7421]], "relaxed_in": "r²SCAN", "starting_structure": "a calculated one from the Alexandria database"}, "ground_state": {"method": "r²SCAN", "program": "dft", "energy_above_hull_meV_per_atom": 64, "magnetic_order": "none"}, "notes_on_the_results": {"notes": ["The plasma frequency is 3.08 eV in the ab plane and 2.56 along c, with a root mean square of 2.91. On their own k-mesh, these sums have 0.40 states per eV and atom at the Fermi level.", "The resistivity times λ is 27.3 × 10⁻¹⁶ Ω m² in the ab plane and 35.4 along c, with a harmonic mean of 29.5."]}, "run_times": {"this_property": ["r²SCAN single point with band energies, 16 runs (12 atoms, 200 k-points): from 8 s (bands at 37 k-points) to 2.2 min (bands at 770 k-points) on 16 vCPUs, summing to 10 min.", "BoltzTraP2, band interpolation and Boltzmann transport, 5 runs (12 atoms): from 4 s (5 bands, 37 irreducible k-points) to 14 s (6 bands, 1,539 irreducible k-points) on 4 vCPUs (AMD EPYC), summing to 31 s.", "BoltzTraP2, band interpolation and Boltzmann transport (12 atoms, 6 bands, 4,395 irreducible k-points): 78 s on 32 vCPUs (AMD EPYC).", "Together these used 3.4 vCPU-hours."]}}